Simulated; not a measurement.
{"formula": "Na3TaF8", "space_group": "C2/c", "property": "relaxed structure and formation energy", "method": {"name": "r²SCAN", "program": "dft", "known_error": "On oxides and halides in our tests, it missed measured formation enthalpies by 0.07 eV per atom and volumes by 1% on average. Its competing phases and elements may have used any of our builds. Put on one zero, their energies agreed within 0.13 meV per atom in nine of ten, but about one magnetic run in fifty ended in another state."}, "notes": ["A learned potential took the relaxation's first steps, and DFT finished it. No distortion of lower symmetry was looked for, except any that an order of spins or orbitals brings, so the crystal may be unstable against one.", "The values with spin–orbit coupling rest on a further run, with no atom moved. All the others leave it out.", "The hull is built from a list of measured and predicted phases of these elements, in the same method. Most of those were relaxed by a learned potential and then loosely by DFT, which in a few left the potential's cell as it was.", "In our tests the cohesive energies of 22 transition metals missed by 0.4 eV per atom on average, and a compound carries its elements' errors in proportion.", "A label such as Na1 counts that element's sites, in the structure's order.", "The formation energy is relative to bcc Na, bcc Ta and F₂ molecules.", "The gap of a halide in r²SCAN is typically 25 to 35% too narrow, by our tests."], "caution": "Some of these results are doubtful; see the notes after them.", "values": {"formation_energy_eV_per_atom": -3.343, "energy_above_hull_meV_per_atom": 0, "cohesive_energy_eV_per_atom": 4.86, "band_gap_eV": 5.65, "gap_is_direct": false, "least_direct_gap_eV": 5.7, "density_g_per_cm3": 4.57, "volume_Å3_per_atom": 12.18, "magnetic_order": "none", "formation_energy_with_spin_orbit_eV_per_atom": -3.341, "band_gap_with_spin_orbit_eV": 5.64, "least_direct_gap_with_spin_orbit_eV": 5.69, "dimensions_of_bonding": 3, "is_polar": false, "nearest_neighbours_Å": {"Ta–F": 1.99, "Na–F": 2.22}, "neighbours": {"Na1": "6 F (2 at 2.22, 2 at 2.23 and 2 at 2.41 Å)", "Na2": "8 F at 2.27 to 2.56 Å", "Ta": "8 F at 1.99 to 2.05 Å [TaF₈ square antiprism]", "F1, F3 and F4": "1 Ta at 2.00 to 2.05 Å and 3 Na at 2.22 to 2.56 Å", "F2": "1 Ta at 1.99 Å and 2 Na at 2.27 and 2.53 Å"}, "shortest_distances_of_other_pairs_Å": {"Na–Na": 3.38, "Na–Ta": 3.39}, "lowest_mixture_of_other_formulas": [{"formula": "NaTaF6", "space_group": "R-3", "share_of_atoms": 0.667, "formation_energy_eV_per_atom": -3.473, "structure_is_by_analogy": true}, {"formula": "NaF", "space_group": "Fm-3m", "share_of_atoms": 0.333, "formation_energy_eV_per_atom": -2.951, "structure_is_from": "the Materials Project"}], "energy_above_that_mixture_meV_per_atom": -44}, "measured": ["Measured at 153 K: a = 11.520 Å, b = 5.345 Å, c = 11.154 Å and β = 120.92° (Langer et al., Acta Crystallographica C, 2010; COD 2017817). The relaxed volume is 0.8% smaller. In the measured cell, the relaxed fractional coordinates put every atom within 0.03 Å of its measured place.", "Measured: volume 12.28 Å³/atom (153 K, diffraction).", "Measured: volume 12.42 Å³/atom (diffraction)."], "structure": {"cell": {"a": 11.506, "b": 5.336, "c": 11.084, "beta": 120.81}, "sites": [["Na", "4c", 0.25, 0.25, 0], ["Na", "8f", 0.1352, 0.2421, 0.6008], ["Ta", "4e", 0, 0.3164, 0.25], ["F", "8f", 0.0575, 0.4614, 0.9174], ["F", "8f", 0.062, 0.1276, 0.1387], ["F", "8f", 0.1563, 0.1102, 0.3909], ["F", "8f", 0.1676, 0.487, 0.7858]], "relaxed_in": "r²SCAN", "before_relaxation": {"source": "a measured one from the Crystallography Open Database", "space_group": "C2/c", "cell": {"a": 11.52, "b": 5.345, "c": 11.154, "beta": 120.92}, "sites": [["Na", "4c", 0.25, 0.25, 0], ["Na", "8f", 0.1346, 0.2431, 0.6027], ["Ta", "4e", 0, 0.3135, 0.25], ["F", "8f", 0.0578, 0.4657, 0.9162], ["F", "8f", 0.0618, 0.126, 0.1397], ["F", "8f", 0.1553, 0.1079, 0.3892], ["F", "8f", 0.1666, 0.4915, 0.7855]]}}, "notes_on_the_results": {"notes": ["Through its 6 F, Na1 shares edges with 4 Na and 2 Ta, and corners with 4 Na (Na–F–Na 113 to 118°) and 2 Ta. Through its 8 F, Na2 shares a face with 1 Ta, edges with 5 Na and 2 Ta, and corners with 4 Na and 1 Ta. Through its 8 F, Ta shares faces with 2 Na, edges with 6 Na, and corners with 4 Na.", "Learned potentials relaxed some other structures of this formula and put them higher, and DFT didn't calculate them, so one may still be lower. The nearest is in space group P6_3mc, and is estimated to lie about 40 meV per atom higher.", "The relaxed crystal is itself among the listed phases, one from the Materials Project, and the Materials Project or the COD lists a sample in its space group.", "No moments survive from a start with parallel spins.", "The band gap is indirect, from Γ to the zone-boundary point k = (1, 0, 0). The least direct gap lies at the zone-boundary point k = (1, 0, 0). Here k is in the reciprocal axes of the conventional cell."]}, "run_times": {"relaxation_and_ground_state": ["r²SCAN single point, 2 runs (24 atoms): 9 s (144 k-points) and 12 s (50 k-points, spin-polarised) on 16 vCPUs (AMD EPYC).", "r²SCAN single point (24 atoms, 24 k-points): 7 s on 4 vCPUs (AMD EPYC).", "r²SCAN relaxation (24 atoms, 50 k-points, 5 steps): 10 s on 16 vCPUs (AMD EPYC).", "r²SCAN single point with band energies (24 atoms, 50 k-points, bands at 86 k-points): 11 s on 16 vCPUs (AMD EPYC).", "r²SCAN single point with band energies (24 atoms, 50 k-points, bands at 11 k-points): 14 s on 4 vCPUs (AMD EPYC).", "r²SCAN+SOC single point with band energies (24 atoms, 24 k-points, bands at 12 k-points): 13 s on 16 vCPUs (AMD EPYC).", "Together these used 16 vCPU-minutes."]}}